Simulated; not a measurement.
{"formula": "Hg6SnP4Cl6", "space_group": "P2_13", "property": "elastic stiffness", "method": {"name": "r²SCAN, from the stresses under strains of about 1% with the atoms relaxed, at 0 K", "program": "dft", "known_error": "In our tests of r²SCAN on semiconductors and insulators without moments, the bulk modulus was typically 6% from the measured one (167 crystals), and the shear modulus 4%, mostly too high (57)."}, "notes": ["The constants are the independent ones, in Voigt's notation.", "The first three moduli are a polycrystal's, as Hill's means of Reuss's and Voigt's bounds, and they give the sound speeds and the Debye temperature. The hydrostatic bulk modulus is a single crystal's, in the limit of zero pressure. The minimum conductivity is Cahill's estimate of what vibrations alone would carry in the same solid fully disordered, at high temperature, and isn't the crystal's.", "An elastically stable crystal can still have unstable vibrations.", "The values leave out spin–orbit coupling.", "The remaining notes are on the crystal's structure and ground state.", "The gap in r²SCAN is typically 20 to 30% too narrow, by our tests."], "structure": {"cell": {"a": 11.971}, "sites": [["Hg", "12b", 0.0118, 0.2332, 0.7188], ["Hg", "12b", 0.014, 0.2733, 0.2093], ["Sn", "4a", 0.0254, 0.0254, 0.0254], ["P", "4a", 0.209, 0.209, 0.209], ["P", "4a", 0.3152, 0.3152, 0.3152], ["P", "4a", 0.6862, 0.6862, 0.6862], ["P", "4a", 0.7916, 0.7916, 0.7916], ["Cl", "12b", 0.0076, 0.3119, 0.4566], ["Cl", "12b", 0.0151, 0.2835, 0.9497]], "relaxed_in": "r²SCAN", "starting_structure": "a measured one from the Crystallography Open Database"}, "values": {"bulk_modulus_GPa": 46.1, "shear_modulus_GPa": 18.5, "young_modulus_GPa": 49.0, "poisson_ratio": 0.32, "elastically_stable": true, "elastic_constants_GPa": {"C11": 82.0, "C12": 28.1, "C44": 14.4}, "density_g_per_cm3": 6.42, "hydrostatic_bulk_modulus_GPa": 46.1, "bulk_modulus_bounds_GPa": [46.1, 46.1], "shear_modulus_bounds_GPa": [17.7, 19.4], "universal_anisotropy_index": 0.5, "bulk_over_shear_modulus": 2.48, "young_moduli_along_x_y_z_GPa": [67.7, 67.7, 67.7], "linear_compressibilities_along_x_y_z_per_TPa": [7.24, 7.24, 7.24], "longitudinal_sound_speed_km_per_s": 3.32, "transverse_sound_speed_km_per_s": 1.7, "mean_sound_speed_km_per_s": 1.9, "debye_temperature_K": 193, "minimum_lattice_thermal_conductivity_W_per_m_K": 0.43}, "ground_state": {"method": "r²SCAN", "program": "dft", "energy_above_hull_meV_per_atom": 0, "magnetic_order": "none"}, "run_times": {"this_property": ["r²SCAN relaxation in a fixed cell for the elastic constants, 3 runs (68 atoms, 3×3×3 k-mesh): from 2.0 min (5 steps) to 7.6 min (6 steps) on 16 vCPUs, summing to 13 min."]}}